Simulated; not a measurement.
{"formula": "La4Ir2Ge", "space_group": "I-42d", "property": "optical response and colour of a metal", "method": {"name": "r²SCAN", "program": "dft", "known_error": "In our tests on 21 metals, its reflectance near 633 nm missed the measured one by 4 percentage points in the median, but by 19 to 28 in copper, TiN and AuAl₂, and in an earlier test by 38 in VN."}, "notes": ["The spectrum is that of independent particles, without local fields or spin–orbit coupling. The free electrons' damping isn't calculated, but taken as 0.1 eV. The transitions between bands are smeared by 0.1 eV, and their lifetimes, which would smooth peaks and dips, are left out.", "A reflectance is a flat surface's at normal incidence, and the colour is that of its mirror reflection in daylight. They and ε are means over polarisations. The film is free-standing and has that mean ε, and the sunlight is AM1.5G. The sphere is far smaller than the wavelength, and a value for a range is a mean over photon energy.", "r²SCAN misplaces the f levels of La, so the transitions from or to them are unreliable.", "The lowest plasmon is taken as the first energy at which ε₁ rises through zero with an ε₂ under 2, or under 5 if that zero is sharp. The strongest peak of energy loss can lie far higher. Over 8 eV ε₁ often grazes zero, so the plasmon can be many eV wide, and another zero could have counted. Its energy hasn't been tested against measurement."], "values": {"unscreened_plasma_energy_of_free_electrons_eV": 1.51, "least_unscreened_plasma_energy_over_polarisations_eV": 1.32, "polarisation_of_plasmon_and_onset": "across c", "lowest_plasmon_eV": 11.0, "interband_onset_eV": null, "reflectance_percent": {"450 nm": 53, "550 nm": 57, "633 nm": 53, "650 nm": 53}, "permittivity_at_633_nm": {"ε1": 6.1, "ε2": 23}, "interband_ε2": {"0.5 eV": 61, "0.75 eV": 28, "1 eV": 24, "1.25 eV": 25, "1.5 eV": 25, "2 eV": 23, "3 eV": 14, "5 eV": 8.1}, "colour_CIELAB": {"L*": 79, "a*": -3, "b*": 2, "C*": 4}, "sunlight_absorbed_by_an_opaque_piece_percent": 46, "daylight_through_a_10_nm_film_percent": 19, "width_of_hyperbolic_range_eV": 0.0, "absorption_of_a_small_sphere_in_water_um2_per_um3": {"400 to 700 nm": 14, "700 to 1350 nm": 4.4}, "mean_interband_ε2_from_800_to_2500_nm": 29}, "structure": {"cell": {"a": 9.262, "c": 8.891}, "sites": [["La", "16e", 0.0566, 0.1854, 0.323], ["Ir", "8d", 0.3836, 0.25, 0.125], ["Ge", "4a", 0, 0, 0]], "relaxed_in": "r²SCAN", "starting_structure": "a calculated one from the Alexandria database"}, "ground_state": {"method": "r²SCAN", "program": "dft", "energy_above_hull_meV_per_atom": 66, "magnetic_order": "none"}, "notes_on_the_results": {"notes": ["The free electrons' plasma energy is 1.51 eV (1.6 across c and 1.3 along c). The plasmon is given for light polarised across c, where the crystal conducts best. That polarisation's ε₁ first rises through zero at 0.71 eV, but with an ε₂ of 34 that is too damped to count as a plasmon. The lowest zero that is sharp, or has little loss, is the plasmon at 11.00 eV.", "For light polarised across c, the ε₂ of the transitions between bands is already over 1 at 0.3 eV, the lowest energy that is looked at, so no onset is given. A clear window, in which it stays under 1 just above the plasmon, is looked for only where the plasmon lies under 5 eV.", "The absorption of a small sphere of it in water has no strong, clear peak between 0.5 and 5 eV, but rises to 66 μm² per μm³ by 5 eV. The sphere's plasmon needs ε₁ near −3.5 and a small ε₂.", "From 2.99 eV to 3.25 eV, ε₁ is negative for one polarisation and positive for another, and that is the widest of several such stretches. But to count as hyperbolic it has to be larger in size than ε₂ in both, and no such range is 0.05 eV wide. Within that stretch it comes nearest at 3.12 eV, where ε is −1.3 + 12i across c and 1.2 + 16i along c."]}, "run_times": {"this_property": ["r²SCAN single point with independent-particle optics (14 atoms, 192 k-points, 312 bands, k·p interpolation between the k-points): 6.9 min on 4 vCPUs (Intel Xeon)."]}}